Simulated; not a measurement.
{"formula": "ZrAs2O7", "space_group": "Pnnm", "property": "refractive index and optical absorption", "method": {"name": "r²SCAN by independent particles, moved to HSE06's gap, without excitons, local fields, phonons or spin–orbit coupling", "program": "dft", "known_error": "In our tests on 54 crystals with direct gaps over 1.2 eV, it missed the refractive index measured below the gap by 3% on average, while Abbe numbers were about a quarter too high, and absorption near the edge was often only half the measured."}, "notes": ["The remaining notes are on the crystal's structure and ground state.", "The gap in r²SCAN is typically 20 to 30% too narrow, by our tests."], "values": {"refractive_index_at_long_wavelengths": 1.63, "electronic_permittivity": 2.67, "refractive_index_at_589_nm": 1.66, "refractive_index_at_589_nm_by_polarisation": {"along a": 1.64, "along b": 1.66, "along c": 1.67}, "birefringence_at_long_wavelengths": 0.025, "birefringence_at_589_nm": 0.026, "abbe_number": 43, "onset_of_direct_absorption_at_1_per_μm_eV": 6.13, "onset_above_band_gap_eV": 0.55, "onset_of_direct_absorption_at_10_per_μm_eV": 6.85, "direct_absorption_at_589_nm_per_μm": 0, "efficiency_of_an_ideal_solar_cell_0.5_μm_thick_by_direct_absorption_percent": 0.0}, "structure": {"cell": {"a": 7.122, "b": 8.847, "c": 5.67}, "sites": [["Zr", "2a", 0, 0, 0], ["As", "4g", 0.1967, 0.3882, 0], ["O", "2c", 0, 0.5, 0], ["O", "4g", 0.1238, 0.2108, 0], ["O", "8h", 0.1868, 0.9297, 0.2563]], "relaxed_in": "r²SCAN", "starting_structure": "a guess, made by putting other elements into another crystal's structure, and relaxing or resizing it with learned potentials"}, "ground_state": {"method": "r²SCAN", "program": "dft", "energy_above_hull_meV_per_atom": 42, "magnetic_order": "none"}, "notes_on_the_results": {"notes": ["Every transition is moved up by 1.25 eV, which makes the least direct gap 5.58 eV, as in HSE06. That is also its band gap.", "The transition across r²SCAN's least direct gap, at Γ, is forbidden or nearly so: its Kane energy 2|p|²/m is under 0.01 eV. The first transition at that point whose mean Kane energy is 1 eV or more lies 1.31 eV higher.", "Direct absorption that is under 1 per μm, but can still matter in a thick piece, begins at the least direct gap of 5.58 eV.", "The polarisations' onsets lie close together: their spread, from where one reaches 1 per μm to where all do, is 0.06 eV.", "Up to 13 eV, the mean ε₂, smoothed by 0.1 eV, has peaks of 5.2 at 7.5 eV and 2.5 at 12.2 eV.", "The onsets share the error of HSE06's gap. In our tests on crystals other than halides to which it gave 4 to 6 eV, HSE06 missed 14 measured band gaps by 0.4 eV on average, nearly always too narrow, and 28 edges of absorption by as much, either way.", "The remaining notes are on the crystal's structure and ground state.", "The crystal lies 42 meV per atom above another structure of this formula, one built by analogy with a form of TiAs₂O₇, in space group P2_1/c."]}, "run_times": {"this_property": ["HSE06 single point (20 atoms, 16 k-points): 16 s on 16 vCPUs (AMD EPYC).", "r²SCAN single point with independent-particle optics (20 atoms, 48 k-points, 24-point k-mesh for the optics, 165 bands, k·p interpolation between the k-points): 75 s on 4 vCPUs (AMD EPYC).", "r²SCAN single point with independent-particle optics (20 atoms, 48 k-points, 1 k-point for the optics, 49 empty bands): 23 s on 4 vCPUs (AMD EPYC).", "Together these used 11 vCPU-minutes."]}}